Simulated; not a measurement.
{"formula": "MgTa4Se8", "space_group": "C2/m", "property": "relaxed structure and formation energy", "method": {"name": "r²SCAN", "program": "dft", "known_error": "On compounds other than oxides and halides in our tests, it missed measured formation enthalpies by 0.06 eV per atom and volumes by 1.6% on average. Its competing phases and elements may have used any of our builds. Put on one zero, their energies agreed within 0.13 meV per atom in nine of ten, but about one magnetic run in fifty ended in another state."}, "notes": ["A learned potential took the relaxation's first steps, and DFT finished it. No distortion of lower symmetry was looked for, except any that an order of spins or orbitals brings, so the crystal may be unstable against one.", "The values with spin–orbit coupling rest on a further run, with no atom moved and the spins started along c. All the others leave it out.", "The hull is built from a list of measured and predicted phases of these elements, in the same method. Most of those were relaxed by a learned potential and then loosely by DFT, which in a few left the potential's cell as it was.", "In our tests the cohesive energies of 22 transition metals missed by 0.4 eV per atom on average, and a compound carries its elements' errors in proportion.", "A label such as Ta1 counts that element's sites, in the structure's order.", "The formation energy is relative to hcp Mg, bcc Ta and trigonal Se.", "Its two gaps alone don't show whether spin–orbit coupling has inverted the bands.", "r²SCAN can choose the wrong magnetic order, or give one to a crystal that really has none."], "caution": "Some of these results are doubtful; see the notes after them.", "values": {"formation_energy_eV_per_atom": -0.985, "energy_above_hull_meV_per_atom": 52, "cohesive_energy_eV_per_atom": 5.12, "band_gap_eV": 0.09, "gap_is_direct": false, "least_direct_gap_eV": 0.2, "density_g_per_cm3": 7.94, "volume_Å3_per_atom": 22.19, "magnetic_order": "antiferromagnetic", "kind_of_order_is_decided_in_this_method": true, "net_moment_μB_per_formula_unit": 0.0, "formation_energy_with_spin_orbit_eV_per_atom": -0.982, "band_gap_with_spin_orbit_eV": 0.05, "dimensions_of_bonding": 3, "is_polar": false, "nearest_neighbours_Å": {"Ta–Se": 2.53, "Mg–Se": 2.66}, "neighbours": {"Mg": "6 Se (2 at 2.66 and 4 at 2.76 Å) [MgSe₆ octahedron, angles 82 to 98°]", "Ta1": "6 Se (2 at 2.58, 2 at 2.63 and 2 at 2.74 Å) and 3 Ta (1 at 2.88 and 2 at 3.08 Å) [TaSe₆ octahedron, angles 75 to 112°]", "Ta2": "6 Se at 2.53 to 2.73 Å and 2 Ta at 3.08 Å [TaSe₆ octahedron, angles 81 to 107°]", "Se1": "1 Mg at 2.66 Å and 3 Ta (1 at 2.73 and 2 at 2.74 Å)", "Se2": "3 Ta (1 at 2.53 and 2 at 2.58 Å)", "Se3": "3 Ta (1 at 2.56, 1 at 2.63 and 1 at 2.70 Å) and 1 Mg at 2.76 Å"}, "shortest_distances_of_other_pairs_Å": {"Mg–Ta": 3.37}, "lowest_mixture_of_other_formulas": [{"formula": "Ta7Se12", "space_group": "C2/m", "share_of_atoms": 0.731, "formation_energy_eV_per_atom": -0.907, "structure_is_by_analogy": true}, {"formula": "MgSe", "space_group": "P6_3mc", "share_of_atoms": 0.154, "formation_energy_eV_per_atom": -1.473, "structure_is_from": "the Materials Project"}, {"formula": "TaSe2", "space_group": "R3m", "share_of_atoms": 0.115, "formation_energy_eV_per_atom": -0.939, "structure_is_from": "the Materials Project"}], "energy_above_that_mixture_meV_per_atom": 13}, "structure": {"cell": {"a": 12.268, "b": 7.215, "c": 8.67, "beta": 131.26}, "sites": [["Mg", "2a", 0, 0, 0], ["Ta", "4h", 0, 0.3005, 0.5], ["Ta", "4i", 0.2834, 0, 0.5104], ["Se", "4i", 0.007, 0, 0.6999], ["Se", "4i", 0.443, 0, 0.2076], ["Se", "8j", 0.2183, 0.255, 0.2558]], "relaxed_in": "r²SCAN", "before_relaxation": {"source": "a calculated one from the Alexandria database", "space_group": "C2/m", "cell": {"a": 12.256, "b": 7.216, "c": 8.717, "beta": 130.98}, "sites": [["Mg", "2a", 0, 0, 0], ["Ta", "4h", 0, 0.2992, 0.5], ["Ta", "4i", 0.2789, 0, 0.507], ["Se", "4i", 0.01, 0, 0.7019], ["Se", "4i", 0.4454, 0, 0.2102], ["Se", "8j", 0.2178, 0.2561, 0.2533]]}}, "notes_on_the_results": {"notes": ["Through its 6 Se, Mg shares faces with 2 Ta, and corners with 12 Ta. Through its 6 Se, Ta1 shares edges with 6 Ta, and corners with 4 Mg. Through its 6 Se, Ta2 shares a face with 1 Mg, edges with 6 Ta, and corners with 2 Mg.", "The crystal lies 52 meV per atom above another structure of this formula, one built by analogy with a form of MnNb₄Se₈, in space group P6_3/mmc. That structure has a formation energy of −1.038 eV per atom and 21.8 Å³ per atom, and is listed with 26 atoms in its primitive cell. On its own mesh of k-points, that structure's gap is zero in r²SCAN.", "The MgSe in the mixture lies 11 meV per atom below a measured form, which is in space group Fm-3m (COD 9008673).", "Only some starts reach its moments, and DFT often gives such a metal moments that the real one lacks, so this one's may not be real.", "The band gap is indirect, from a point near k = (0.67, 0, 0.04) to Γ. The least direct gap lies at the zone-boundary point k = (1, 0, −0.5). Here k is in the reciprocal axes of the conventional cell.", "In r²SCAN, a gap as narrow as this crystal's is often half the real one, or less."]}, "run_times": {"relaxation_and_ground_state": ["The learned potential PET-MAD, first guess at the structure, which DFT may not use (13 atoms): 13 s on 4 vCPUs (AMD EPYC).", "r²SCAN single point, 4 runs (13 atoms): from 20 s (32 k-points, spin-polarised) to 24 s (128 k-points, light settings) on 4 vCPUs (Intel Xeon), summing to 87 s.", "r²SCAN single point, 13 runs: from 6 s (13 atoms, 5×5×5 k-mesh, spin-polarised, light settings) to 74 s (26 atoms, 64 k-points, spin-polarised, light settings) on 16 vCPUs, summing to 6.4 min.", "r²SCAN relaxation, 3 runs (13 atoms, spin-polarised, 6 steps): from 32 s (4×4×4 k-mesh) to 67 s (135 k-points) on 16 vCPUs (Intel Xeon), summing to 2.5 min.", "r²SCAN single point with band energies, 3 runs (13 atoms, spin-polarised): from 40 s (100 k-points, bands at 12 k-points) to 2.4 min (320 k-points, bands at 240 k-points) on 16 vCPUs (Intel Xeon), summing to 4.6 min.", "r²SCAN+SOC single point with band energies, 2 runs (13 atoms, 100 k-points): 94 s (bands at 12 k-points) and 2.5 min (with a search for the band edges over many further k-points) on 16 vCPUs (Intel Xeon).", "Together these used 4.8 vCPU-hours."]}}